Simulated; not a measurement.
{"formula": "Mn3P2", "space_group": "C2/m", "property": "relaxed structure and formation energy", "method": {"name": "r²SCAN", "program": "dft", "known_error": "On magnetic metals in our tests, it missed measured formation enthalpies by 0.08 eV per atom and volumes by 2% on average. Its competing phases and elements may have used any of our builds. Put on one zero, their energies agreed within 0.13 meV per atom in nine of ten, but about one magnetic run in fifty ended in another state."}, "notes": ["A learned potential took the relaxation's first steps, and DFT finished it. No distortion of lower symmetry was looked for, except any that an order of spins or orbitals brings, so the crystal may be unstable against one.", "The hull is built from a list of measured and predicted phases of these elements, in the same method. Most of those were relaxed by a learned potential and then loosely by DFT, which in a few left the potential's cell as it was.", "In our tests the cohesive energies of 22 transition metals missed by 0.4 eV per atom on average, and a compound carries its elements' errors in proportion.", "The states at the Fermi level are averaged over about 0.1 eV.", "A label such as Mn1 counts that element's sites, in the structure's order.", "The formation energy is relative to antiferromagnetic δ-Mn (lower in r²SCAN than its usual form) and black P (measured enthalpies usually start from red P or else from white P, which lies higher).", "Our list of phases has no other structure of this formula, so none was compared.", "r²SCAN can give a metal moments that are too large, or that the real one lacks, and can choose the wrong order.", "r²SCAN's large moments on Mn made several metals' volumes over 5% too large in our tests."], "structure": {"cell": {"a": 12.542, "b": 3.351, "c": 8.842, "beta": 133.07}, "sites": [["Mn", "2a", 0, 0, 0], ["Mn", "2d", 0, 0.5, 0.5], ["Mn", "4i", 0.1216, 0, 0.4153], ["Mn", "4i", 0.2148, 0, 0.8372], ["P", "4i", 0.2507, 0, 0.3209], ["P", "4i", 0.4432, 0, 0.175]], "relaxed_in": "r²SCAN", "before_relaxation": {"source": "a guess, made by putting other elements into another crystal's structure, and relaxing or resizing it with learned potentials", "space_group": "C2/m", "cell": {"a": 12.51, "b": 3.247, "c": 8.776, "beta": 132.39}, "sites": [["Mn", "2a", 0, 0, 0], ["Mn", "2d", 0, 0.5, 0.5], ["Mn", "4i", 0.1199, 0, 0.4113], ["Mn", "4i", 0.2109, 0, 0.8383], ["P", "4i", 0.2521, 0, 0.3209], ["P", "4i", 0.443, 0, 0.1714]]}}, "values": {"formation_energy_eV_per_atom": -0.556, "energy_above_hull_meV_per_atom": 0, "cohesive_energy_eV_per_atom": 3.85, "band_gap_eV": 0.0, "states_at_fermi_level_per_eV_per_atom": 0.45, "unenhanced_sommerfeld_coefficient_mJ_per_K2_per_mol_of_atoms": 1.07, "density_g_per_cm3": 5.55, "volume_Å3_per_atom": 13.57, "magnetic_order": "antiferromagnetic", "kind_of_order_is_decided_in_this_method": true, "net_moment_μB_per_formula_unit": 0.0, "dimensions_of_bonding": 3, "is_polar": false, "nearest_neighbours_Å": {"Mn–P": 2.27}, "neighbours": {"Mn1": "6 P (2 at 2.40 and 4 at 2.69 Å) and 2 Mn at 2.86 Å [MnP₆ octahedron, uneven bonds, angles 77 to 103°]", "Mn2": "4 P (2 at 2.35 and 2 at 2.44 Å) and 8 Mn (4 at 2.69 and 4 at 2.83 Å)", "Mn3": "5 P (1 at 2.27, 2 at 2.39 and 2 at 2.42 Å) and 6 Mn at 2.69 to 3.05 Å", "Mn4": "5 P (1 at 2.33, 2 at 2.40 and 2 at 2.54 Å) and 5 Mn (2 at 2.83, 2 at 2.90 and 1 at 3.05 Å)", "P1": "7 Mn at 2.27 to 2.40 Å", "P2": "8 Mn at 2.33 to 2.69 Å"}, "lowest_mixture_of_other_formulas": [{"formula": "Mn2P", "space_group": "Pnma", "share_of_atoms": 0.6, "formation_energy_eV_per_atom": -0.553, "structure_is_by_analogy": true}, {"formula": "MnP", "space_group": "Pnma", "share_of_atoms": 0.4, "formation_energy_eV_per_atom": -0.558, "structure_is_from": "the Materials Project"}], "energy_above_that_mixture_meV_per_atom": -1}, "measured": ["Measured on Mn3P2 (phase not stated): density 5.12 g/cm³ (291 K)."], "notes_on_the_results": {"notes": ["Through its 4 to 6 P, each Mn shares faces with 0 to 2 Mn, edges with 8 to 11 Mn, and corners with 10 to 18 Mn (Mn–P–Mn 119 to 153°).", "The Mn₂P in the mixture lies 18 meV per atom below a measured form, which is in space group P-62m (COD 1539073).", "The relaxed crystal is itself among the listed phases, one built by analogy with a form of Mn₃As₂."]}, "run_times": {"relaxation_and_ground_state": ["The learned potential PET-OMat, first guess at the structure, which DFT may not use (10 atoms): 9 s on 4 vCPUs (AMD EPYC).", "r²SCAN single point (10 atoms, 81 k-points, spin-polarised): 13 s on 4 vCPUs (Intel Xeon).", "r²SCAN single point, 46 runs (spin-polarised): from 6 s (10 atoms, 240 k-points, light settings) to 65 s (20 atoms, 378 k-points) on 16 vCPUs, summing to 13 min.", "r²SCAN relaxation, 6 runs (spin-polarised): from 24 s (20 atoms, 126 k-points, 3 steps) to 39 s (20 atoms, 144 k-points, 6 steps) on 16 vCPUs, summing to 3.2 min.", "r²SCAN single point with band energies (20 atoms, 378 k-points, bands at 242 k-points, spin-polarised): 98 s on 16 vCPUs (Intel Xeon).", "Together these used 4.7 vCPU-hours."]}}